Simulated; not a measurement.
{"formula": "La6MnSn2S14", "space_group": "P3", "property": "piezoelectric response", "method": {"name": "r²SCAN, from the Berry phases and stresses of strained cells, the Born charges and the vibrations at Γ, at 0 K, with those charges from Berry phases, and with the electronic permittivity in PBEsol+U (U = 3.9 eV on Mn), in its magnetic order", "program": "dft", "known_error": "In our tests of r²SCAN on three crystals like wurtzite, d₃₃ was 2 to 20% from the measured one, and a soft crystal's coefficients, or those whose electrons' and atoms' parts largely cancel, can be much further off; none of those tests was on a magnet."}, "notes": ["The coefficients are the independent ones of one domain, in Voigt's notation, with x along a and y in the plane of a and b. e is for a held strain, and d for a free crystal. Both change sign in the inverted crystal.", "The values leave out spin–orbit coupling.", "The remaining notes are on the crystal's structure and ground state.", "r²SCAN can choose the wrong magnetic order, or give one to a crystal that really has none."], "caution": "Some of these results are doubtful; see the notes after them.", "structure": {"cell": {"a": 10.364, "c": 6.05}, "sites": [["La", "3d", 0.1338, 0.3559, 0], ["La", "3d", 0.3573, 0.2248, 0.4958], ["Mn", "1a", 0, 0, 0.7218], ["Sn", "1b", "1/3", "2/3", 0.578], ["Sn", "1c", "2/3", "1/3", 0.0703], ["S", "1b", "1/3", "2/3", 0.189], ["S", "1c", "2/3", "1/3", 0.6821], ["S", "3d", 0.0921, 0.2451, 0.4837], ["S", "3d", 0.092, 0.5755, 0.7423], ["S", "3d", 0.2443, 0.15, 0.9537], ["S", "3d", 0.5145, 0.0924, 0.236]], "relaxed_in": "r²SCAN", "starting_structure": "a guess, made by putting other elements into another crystal's structure, and relaxing or resizing it with learned potentials"}, "values": {"largest_longitudinal_e_C_per_m2": 1.37, "largest_longitudinal_d_pC_per_N": 46.9, "largest_shear_d_pC_per_N": 52.2, "size_of_hydrostatic_d_pC_per_N": 7.2, "largest_longitudinal_g_mV_m_per_N": 156, "largest_thickness_coupling_k2_percent": 10.9, "largest_shear_thickness_coupling_k2_percent": 15.1, "largest_clamped_film_e31f_C_per_m2": 1.43, "largest_harvesting_figure_GPa": 8.3, "e_C_per_m2": {"e11": -0.02, "e14": 0.0, "e15": -0.09, "e22": 0.02, "e31": -0.46, "e33": 1.37}, "d_pC_per_N": {"d11": -0.3, "d14": 0.0, "d15": -2.7, "d22": 0.4, "d31": -19.9, "d33": 46.9}, "elastic_constants_GPa": {"C11": 101, "C12": 36.5, "C13": 48.2, "C33": 70.0, "C44": 35.8, "C14": -2.9, "C15": 1.3}}, "ground_state": {"method": "r²SCAN", "program": "dft", "energy_above_hull_meV_per_atom": 0, "magnetic_order": "ferromagnetic", "kind_of_order_is_decided_in_this_method": false}, "notes_on_the_results": {"notes": ["Those differ slightly, which adds to the error of any difference between the runs, and can by itself fail a check.", "Perturbation theory here doesn't take r²SCAN with spin, so the electronic permittivity, on which k² and g rest in part, is PBEsol+U's. HSE06 gave no electronic permittivity. The response to a field didn't converge with the k-points of our usual mesh, and no finer one was run. So PBEsol stood in for HSE06, with a U of 3.9 eV on Mn. In our tests PBEsol+U's value was 8 to 34% above HSE06's in seven magnets, and 81% in one with a narrow gap, so it doesn't compare well with another crystal's in HSE06.", "The longitudinal e is largest in size along c, at +1.37 C/m². Of that, +0.10 comes from the electrons with the atoms held, and +1.27 from the atoms' shifts.", "A plate's most nearly longitudinal thickness vibration has a coupling k² of up to 10.9%, with the plate's normal along c. Along it, the static permittivity with the cell held is 24.7, and the stiffness against stretching is 70 GPa. A shear thickness vibration's k² is up to 15.1%, with the normal along (x, y, z) = (0.00, −0.57, 0.82). Its motion is along (x, y, z) = (−0.04, 0.75, 0.66), with an e of 0.80 C/m² in size and a stiffness at zero field of 18.2 GPa. The static permittivity along that normal is 22.2.", "In a film that its substrate holds in the plane, the transverse coefficient e₃₁,f, which is the charge on its faces for a stretch in the plane, is up to 1.43 C/m² in size, with the film's normal along (x, y, z) = (0.00, 0.23, 0.97). With that normal, e₃₁,f is −1.43 C/m² for a stretch along (x, y, z) = (1.00, 0.03, −0.01), against −1.24 for one across that. Of the −1.43, −0.09 comes from the electrons with the atoms held, and −1.34 from the atoms' shifts. The harvesting figure e₃₁,f²/ε is up to 8.3 GPa, with the normal along (x, y, z) = (0.00, 0.23, 0.97), where the film's relative permittivity is 27.8.", "In size, the largest longitudinal d is 46.9 pC/N, along c. The largest voltage coefficient g of a plate with electrodes on its faces, which is d over the free crystal's permittivity, both along its normal, is 156 mV m/N, along c. The largest shear coefficient of any cut is 52.2 pC/N in size, with the field along (x, y, z) = (0.00, −0.57, 0.82), and the shear in a plane that contains the field. The hydrostatic coefficient, which is the polarisation that an equal pressure on all sides gives, is 7.2 pC/N in size. For a field along the polar axis, in whichever sense gives the larger result, the least of the three principal strain coefficients is −19.9 pC/N.", "For comparison, the crystal was relaxed again and calculated wholly in PBEsol, with a U of 3.9 eV on Mn. Its volume there is 4.3% smaller. Its gap on the k-mesh is then 1.80 eV. That gives a largest longitudinal e of 0.74 C/m² and d of 19.2 pC/N. That relaxation, and any run in PBEsol with phonons or Berry phases, count in this record's times, but not in its values.", "The remaining notes are on the crystal's structure and ground state.", "The magnetic order is undecided, since the lowest states are too close to rank with confidence.", "The gap depends on the order: in r²SCAN and on the same k-points, another state, with opposed spins and no net moment, has a gap that is 0.14 eV wider.", "Without a U, the gap in r²SCAN of a compound with moments on an open d shell can be several times too narrow."]}, "run_times": {"this_property": ["r²SCAN finite-difference Γ-point phonons with their ground state (23 atoms, 36 k-points, spin-polarised): 9.8 min on 16 vCPUs (AMD EPYC).", "r²SCAN single point with Berry-phase polarisation, 52 runs (23 atoms, spin-polarised): from 20 s to 93 s (both of those: 45 k-points) on 16 vCPUs, summing to 35 min.", "HSE06 single point (23 atoms, 9 k-points, spin-polarised): 60 s on 16 vCPUs (AMD EPYC).", "HSE06 DFPT permittivity and Born charges with their ground state (23 atoms, 9 k-points, spin-polarised): 24 min on 32 vCPUs (AMD EPYC).", "PBEsol+U single point (23 atoms, 24 k-points, spin-polarised): 19 s on 4 vCPUs (AMD EPYC).", "PBEsol+U single point, 2 runs (23 atoms, spin-polarised): 17 s (72 k-points) and 27 s (112 k-points) on 16 vCPUs (AMD EPYC).", "PBEsol+U single point with band energies, 7 runs (23 atoms, spin-polarised): from 28 s (112 k-points, bands at 10 k-points) to 47 s (112 k-points, bands at 33 k-points) on 16 vCPUs (AMD EPYC), summing to 4.6 min.", "PBEsol+U DFPT permittivity and Born charges with their ground state (23 atoms, 9 k-points, spin-polarised): 1.7 min on 16 vCPUs (AMD EPYC).", "PBEsol+U DFPT permittivity and Born charges with their ground state (23 atoms, 36 k-points, further k-points of its own for the field's response, spin-polarised): 2.1 min on 16 vCPUs (AMD EPYC).", "PBEsol+U relaxation (23 atoms, 24 k-points, spin-polarised, 6 steps): 19 s on 16 vCPUs (AMD EPYC).", "PBEsol+U DFPT Γ-point phonons, permittivity and Born charges with their ground state (23 atoms, 36 k-points, further k-points of its own for the field's response, spin-polarised): 4.2 min on 16 vCPUs (AMD EPYC).", "PBEsol+U single point with Berry-phase polarisation, 5 runs (23 atoms, 96 k-points, spin-polarised): 32 s to 1.8 min each on 16 vCPUs, summing to 4.8 min.", "Together these used 30 vCPU-hours."]}}